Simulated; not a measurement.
{"formula": "La2PdAu", "space_group": "Amm2", "property": "Mössbauer parameters", "of": {"nucleus": "197Au"}, "method": {"name": "r²SCAN", "program": "dft", "known_error": "Those of linear gold(I) were 11 to 38% too small, and those of square-planar gold(III) up to 1.9 mm/s off, most of all where the measured one is near zero."}, "notes": ["Spin–orbit coupling is left out, which can move the gradients at and beside Au. In our tests it moved some heavy elements' by next to nothing, and Bi's in Bi₂Se₃ by over half.", "The line was fitted to shifts from −1.47 to +2.45 mm/s, so one outside that range may be further off."], "values": {"sites": {"Au": {"isomer_shift_mm_per_s": null, "quadrupole_splitting_mm_per_s": 1.63, "Vzz_1e21_V_per_m2": 15.3, "asymmetry": 0.07, "Vzz_axis": "along b"}}}, "structure": {"cell": {"a": 4.72, "b": 4.003, "c": 11.325}, "sites": [["La", "2a", 0, 0, 0], ["La", "2b", 0.5, 0, 0.2698], ["Pd", "2a", 0, 0, 0.7226], ["Au", "2b", 0.5, 0, 0.5493]], "relaxed_in": "r²SCAN", "starting_structure": "a calculated one from the Open Quantum Materials Database"}, "ground_state": {"method": "r²SCAN", "program": "dft", "energy_above_hull_meV_per_atom": 8, "magnetic_order": "none"}, "notes_on_the_results": {"notes": ["The parameters are for atoms at rest. Velocities are for the γ ray of 77.3 keV. The splitting has the sign of eQVzz, for the ground level's tabulated quadrupole moment Q of +547 mb (Stone, IAEA, INDC(NDS)-0833, 2021).", "At Au the isomer shift comes out as +7.57 mm/s.", "By Löwdin's projections in the DFT code, Au's d orbitals hold 9.55 electrons, and dxy + dx²−y² − (dxz + dyz)/2 − dz² is −0.01, with z along the axis of Vzz. These counts move charge from anions to cations, so they compare only between sites with like neighbours, and to about 0.03 electron. A positive imbalance makes Vzz more positive, but uneven p orbitals, which aren't counted, often outweigh it.", "The isomer shift is against a source in Pt, from the density at the nucleus by a straight line that is fitted to the measured shifts of 12 sites. It misses those by nearly a fifth of their range, so the shift isn't given as a value."]}, "run_times": {"this_property": ["r²SCAN single point with electric field gradients (4 atoms, 9,600 k-points): 54 s on 16 vCPUs (Intel Xeon).", "r²SCAN single point with electric field gradients on a coarser k-mesh as a check (4 atoms, 3,600 k-points): 2.4 min on 4 vCPUs (Intel Xeon).", "r²SCAN single point (4 atoms, 1,920 k-points): 53 s on 4 vCPUs (AMD EPYC).", "Together these used 27 vCPU-minutes."]}}